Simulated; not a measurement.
{"formula": "NiFe2O4", "space_group": "Imma", "property": "the optical frequencies, with the atoms that move in each", "method": {"name": "lattice dynamics at Γ, starting from the crystal as relaxed in r²SCAN+rVV10", "program": "our DFT code", "run_in": "r²SCAN+rVV10", "as_run": ["Our DFT code calculated the vibrations at Γ from displacements in r²SCAN+rVV10, for the relaxed crystal, in its magnetic order."], "in_general": "The harmonic frequencies at the zone centre of the primitive cell are calculated in the ground state's own method and magnetic order, for a metal or an insulator. They leave out the longitudinal shift, anharmonicity and the rest of the zone, so they can't show that a crystal is stable. Against 15 or more crystals' measurements, r²SCAN's and HSE06's highest frequency was typically 2 or 3% off, more if soft. Our DFT code gives the force constants, or VASP the forces on displaced atoms, from which our own scripts take them. The scripts impose the crystal's symmetry and the acoustic sum rule, and find the modes.", "caveats": ["The real crystal is a cubic inverse spinel, with Ni and Fe mixed on the octahedral sites. This is an ordered model of it, in Imma, whose a and b axes lie at 45° to the cube's."]}, "notes": ["Our DFT code calculated the vibrations at Γ from displacements in r²SCAN+rVV10, for the relaxed crystal, in its magnetic order."], "structure": {"cell": {"a": 5.87, "b": 5.869, "c": 8.239}, "sites": [["Ni", "4a", 0, 0, 0], ["Fe", "4c", 0.25, 0.25, 0.25], ["Fe", "4e", 0, 0.25, 0.6224], ["O", "8h", 0, 0.0135, 0.2479], ["O", "8i", 0.24, 0.25, 0.0081]], "relaxed_in": "r²SCAN+rVV10", "starting_structure": "a calculated one from the Materials Project"}, "values": {"lowest_optical_vibration_at_Γ_in_cm⁻¹": 137, "highest_vibration_at_Γ_without_the_longitudinal_shift_in_cm⁻¹": 681}, "notes_on_the_results": {"notes": ["Optical vibrations at Γ in cm⁻¹, each with the element that has the largest share of its kinetic energy: 137 (82% Fe), 141 (69% Fe), 146 (90% Fe), 158 (59% Ni), 166 (57% Ni), 197 (54% Fe), 205 (76% Ni), 207 (78% Fe), 211 (79% Fe), 217 (79% Fe), 220 (53% Ni), 313 (99% O), 316 (68% O), 318 (100% O), 327 (99% O), 330 (100% O), 335 (99% O), 336 (55% Ni), 337 (52% Fe), 342 (80% Fe), 362 (84% Fe), 371 (72% O), 372 (70% O), 384 (87% O), 397 (82% O), 400 (82% O), 459 (92% O), 466 (98% O), 471 (92% O), 472 (98% O), 479 (89% O), 560 (85% O), 572 (86% O), 577 (88% O), 581 (86% O), 585 (89% O), 604 (90% O), 672 (97% O), 681 (100% O). In a polar crystal these are the transverse frequencies.", "Each element's frequency in cm⁻¹, if one of its atoms moved in every primitive cell, all in step, with the other atoms held, as a root mean square over sites and directions: Ni 252, Fe 276 and O 454. The root mean square of all the frequencies at Γ, with the three acoustic ones as zero, is 386 cm⁻¹."]}, "run_times": {"this_calculation": ["Our DFT code, r²SCAN+rVV10 finite-difference Γ-point phonons with their ground state (14 atoms, 180 k-points, spin-polarised): 11 min on 16 vCPUs (Intel Xeon)."]}}